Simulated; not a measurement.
{"material": "amorphous SiO₂/largely crystalline HfO₂ with an oxide layer of Ga, at 10.9×10¹⁴ cations/cm²", "family": "thinner and thicker dipole layers between amorphous silica and largely crystalline hafnia", "design": {"dopant": "Ga", "codopant": null, "share": 50, "cations": 12}, "added_cations_1e14_per_cm2": {"Ga": 10.88}, "method": "Learned potentials made this structure. NEP89 quenched the two films, and PET-MAD relaxed them, and then, with every mass set to 25 u, melted the middle of the stack at 5000 K, held it at 3200 K for 4.5 ps, cooled it to 1400 K in 9 ps and then to 100 K, and relaxed it. r²SCAN at 500 eV (PAW, Γ point, dipole correction) then relaxed it for up to 12 steps, towards 0.12 eV/Å. Atoms tagged 0 stayed where the potentials put them, and those tagged 2 moved as one body. The undoped stacks' and crystalline oxides' values were calculated beforehand in the DFT code, with the same PAW files. A threshold shift is the vacuum step of a blank, which is the same stack with a layer of HfO₂, less this stack's. The blank's layer has as many cations as this one. What HSE06 adds to the blank is taken from a blank with eight. No cell was tested for whether bonds still join the silica to the hafnia.", "check_against_measurements": "At this dose the method failed its check. With La, Al and Y, mean shifts from the blank were 0.37 V off, where predicting no shift gives 0.29, though the three came out in the measured order. From the stack with no layer, which wasn't the check's zero, they were 0.20 V off. The measured values were interpolated or scaled from other doses, and the other elements and quantities are unchecked at this one. No measured shift was compared for Ga.", "limits": "There is no silicon channel, gate metal or fixed charge, and the layer was put at the interface by hand. The potentials have no explicit long-range electrostatics. PET-MAD's energies favour large dipoles more than r²SCAN's do, so it probably exaggerates differences between layers. The slab's free faces can set its gap. The melt's height is fixed by an assumed volume for each oxide, which the added thickness mostly repeats.", "note": "This is one small glass. Its step scatters from glass to glass by 0.6 to 1.2 V, depending on the layer, so only the mean of many is a prediction. A state's shares are as the DFT code divides it among the atoms, and another division would give other shares.", "zero_of_the_shifts": "The blank only adds HfO₂ to HfO₂, which should shift nothing, yet its vacuum step lies 0.41 ± 0.05 V from that of the stack with no layer, for an unknown cause. So the zero of these shifts is unsure by about that much, and those from the blank were mostly more negative than the measured ones.", "threshold_shift_of_all_cells_V": {"mean": 0.132, "standard_error": 0.076, "cells": 128, "mean_from_the_stack_with_no_layer": 0.542}, "r2SCAN": {"vacuum_step_hafnia_less_silica_eV": -1.359, "slab_gap_eV": 3.673, "highest_filled_state_shares": {"O": 0.96, "Si": 0.0, "Hf": 0.04, "Ga": 0.0}, "lowest_empty_state_shares": {"O": 0.59, "Si": 0.04, "Hf": 0.08, "Ga": 0.29}, "threshold_shift_V": 0.311, "largest_force_left_eV_per_angstrom": 0.075, "dopants": {"Ga": {"effective_coordination_number": 4.04, "oxygen_bond_angstrom": 1.86, "share_of_its_oxygens_on_Si": 0.47, "share_of_its_oxygens_on_Hf": 0.38}}, "Si_O_Si_bridges": 40, "oxygens_on_one_Si": 16, "O_O_bonds": 0}, "structure_from_the_learned_potentials": {"cell_angstrom": [10.5, 10.5, 30.0], "elements": "O O Si O O Si O O O O Si Si O Si O O Si Si Si O Si O O O Si Si O O O O Si Si O O O O Si O O O O O Si O Si Si O Si O O O O Si O O O O O O O O Si O Si Si Si O O Si O O O O O Hf O O O O O O Hf Hf Hf Hf O Hf Hf O O O O O O O Hf O Hf O O O O O O Hf O Hf Hf O O Hf O Hf O O O O O Hf Hf Hf O O Hf O O O Hf O O O Hf Hf O O Hf O O O O Hf Hf O O Ga O O O O Ga O O O Ga O Ga O Ga Ga O Ga O O O O Ga O Ga O O Ga Ga Ga O", "tags": "100111001101111001110010100101000110100000010100001100010110011111110101211221212111122111112222212112211222112221221111111122221112212212112222111111111111111111111111111111", "positions_angstrom": [[3.046, 1.089, 14.031], [4.109, 6.675, 7.614], [1.584, 4.051, 8.138], [0.734, 10.157, 15.024], [6.969, 5.364, 11.418], [1.03, 3.807, 11.204], [2.352, 7.379, 5.861], [8.678, 5.124, 7.755], [3.558, 1.916, 10.346], [8.675, 3.553, 9.83], [1.629, 8.667, 6.582], [10.258, 6.209, 12.964], [9.833, 10.178, 12.741], [1.954, 8.742, 9.798], [8.486, 3.202, 12.575], [1.655, 8.47, 8.208], [7.398, 9.168, 8.671], [3.678, 7.406, 11.894], [10.118, 0.484, 14.127], [4.945, 2.388, 12.608], [3.836, 0.393, 6.44], [2.869, 3.189, 7.67], [3.532, 6.244, 13.064], [0.127, 3.354, 7.974], [3.762, 5.625, 17.321], [7.943, 5.652, 6.391], [7.91, 9.407, 5.571], [0.552, 9.259, 10.453], [6.96, 10.434, 7.751], [2.501, 7.495, 10.74], [5.672, 6.67, 8.034], [6.789, 10.482, 6.13], [5.194, 10.15, 5.89], [3.12, 9.842, 10.014], [4.121, 8.752, 12.774], [5.534, 3.272, 6.796], [0.233, 9.017, 12.033], [0.074, 8.82, 6.094], [6.182, 8.06, 8.73], [6.534, 6.389, 6.703], [7.602, 4.289, 5.518], [2.514, 9.981, 6.188], [3.943, 3.288, 6.44], [6.774, 10.09, 12.557], [9.007, 8.393, 6.297], [7.006, 0.076, 11.057], [3.984, 0.674, 8.045], [2.973, 6.073, 6.608], [8.116, 2.613, 7.421], [3.692, 1.853, 5.686], [0.065, 2.511, 11.119], [1.664, 4.251, 9.789], [9.042, 3.619, 8.269], [3.614, 4.779, 5.786], [7.008, 1.477, 5.485], [4.967, 6.93, 11.01], [8.846, 6.849, 5.744], [2.371, 3.332, 12.194], [8.784, 5.881, 13.718], [8.65, 8.45, 7.895], [5.913, 5.393, 9.002], [4.11, 0.552, 9.648], [0.239, 1.958, 13.864], [8.912, 2.625, 11.149], [3.938, 2.961, 11.507], [5.619, 5.49, 10.605], [9.988, 7.574, 12.16], [4.521, 4.326, 10.926], [7.038, 2.917, 6.255], [7.787, 9.45, 10.184], [1.665, 5.462, 7.36], [5.597, 0.338, 10.252], [0.496, 6.025, 24.508], [9.1, 7.704, 18.686], [2.482, 4.402, 20.413], [8.136, 7.766, 22.499], [5.416, 0.771, 22.694], [6.855, 3.077, 20.06], [8.181, 2.514, 24.454], [1.375, 0.258, 19.915], [0.491, 2.525, 24.513], [3.194, 0.903, 20.242], [0.3, 6.62, 18.226], [8.194, 7.551, 20.45], [1.977, 2.752, 17.448], [0.489, 9.528, 24.515], [6.889, 4.266, 24.081], [4.772, 8.05, 19.614], [4.172, 8.979, 18.093], [9.597, 2.484, 20.8], [1.046, 8.322, 17.77], [4.105, 5.768, 20.739], [8.137, 4.264, 22.496], [8.181, 9.511, 24.46], [5.416, 4.271, 22.691], [1.638, 7.776, 24.086], [0.166, 0.773, 22.697], [9.902, 0.582, 20.02], [2.886, 7.782, 22.499], [0.047, 2.784, 16.98], [2.125, 3.697, 15.404], [8.136, 0.763, 22.501], [5.416, 7.774, 22.693], [4.057, 2.818, 20.778], [6.551, 1.799, 18.377], [0.164, 7.776, 22.699], [4.301, 2.522, 22.98], [6.887, 7.766, 24.084], [6.458, 10.486, 17.251], [2.338, 6.212, 16.847], [1.636, 0.776, 24.089], [8.186, 6.01, 24.454], [9.552, 2.52, 22.983], [1.794, 2.75, 19.441], [5.74, 2.519, 24.508], [2.932, 9.527, 24.459], [5.884, 3.784, 17.887], [4.545, 1.182, 18.631], [5.471, 4.558, 19.679], [8.041, 9.306, 17.764], [8.532, 4.199, 20.397], [8.819, 0.676, 15.062], [3.349, 4.284, 18.233], [4.411, 10.454, 16.814], [2.887, 4.274, 22.495], [2.937, 6.026, 24.449], [2.934, 2.529, 24.457], [9.554, 6.02, 22.982], [8.126, 8.203, 16.163], [6.693, 8.507, 19.37], [6.936, 5.792, 20.202], [9.55, 9.523, 22.986], [6.885, 0.766, 24.086], [4.147, 9.622, 20.767], [5.743, 6.02, 24.505], [4.304, 6.023, 22.977], [9.411, 6.021, 20.935], [0.166, 4.271, 22.697], [1.393, 5.807, 19.664], [9.332, 9.369, 20.839], [1.641, 4.273, 24.084], [4.299, 9.523, 22.984], [5.739, 9.519, 24.512], [2.887, 0.78, 22.502], [5.772, 9.023, 13.595], [0.24, 4.997, 11.975], [5.189, 2.284, 15.807], [5.261, 10.293, 14.837], [7.608, 5.111, 16.142], [4.927, 5.952, 14.154], [1.639, 8.958, 12.785], [8.017, 1.318, 10.923], [7.984, 2.595, 17.062], [7.809, 6.717, 15.202], [6.217, 7.321, 14.276], [7.52, 4.631, 12.936], [2.388, 0.864, 17.134], [9.045, 4.232, 17.008], [1.913, 2.52, 13.953], [8.023, 0.656, 19.154], [6.034, 3.972, 15.999], [3.017, 9.26, 15.786], [6.09, 4.506, 14.09], [9.895, 10.475, 17.7], [9.333, 4.786, 18.708], [9.334, 1.41, 16.627], [4.589, 5.332, 15.932], [1.343, 9.735, 16.744], [4.778, 6.346, 18.356], [10.347, 5.538, 16.512], [2.574, 9.733, 14.077], [4.917, 1.494, 14.17], [1.37, 5.424, 15.462], [0.895, 6.401, 14.069]]}, "structure_after_r2SCAN": {"cell_angstrom": [10.5, 10.5, 30.0], "elements": "O O Si O O Si O O O O Si Si O Si O O Si Si Si O Si O O O Si Si O O O O Si Si O O O O Si O O O O O Si O Si Si O Si O O O O Si O O O O O O O O Si O Si Si Si O O Si O O O O O Hf O O O O O O Hf Hf Hf Hf O Hf Hf O O O O O O O Hf O Hf O O O O O O Hf O Hf Hf O O Hf O Hf O O O O O Hf Hf Hf O O Hf O O O Hf O O O Hf Hf O O Hf O O O O Hf Hf O O Ga O O O O Ga O O O Ga O Ga O Ga Ga O Ga O O O O Ga O Ga O O Ga Ga Ga O", "tags": "100111001101111001110010100101000110100000010100001100010110011111110101211221212111122111112222212112211222112221221111111122221112212212112222111111111111111111111111111111", "positions_angstrom": [[2.985, 1.051, 13.925], [4.109, 6.675, 7.614], [1.584, 4.051, 8.138], [0.664, 10.123, 14.934], [6.937, 5.386, 11.404], [0.996, 3.805, 11.167], [2.352, 7.379, 5.861], [8.678, 5.124, 7.755], [3.508, 1.926, 10.309], [8.67, 3.571, 9.827], [1.629, 8.667, 6.582], [10.188, 6.211, 12.871], [9.765, 10.18, 12.661], [1.921, 8.753, 9.785], [8.48, 3.197, 12.563], [1.655, 8.47, 8.208], [7.398, 9.168, 8.671], [3.62, 7.39, 11.846], [10.046, 0.458, 14.062], [4.899, 2.365, 12.548], [3.836, 0.393, 6.44], [2.869, 3.189, 7.67], [3.462, 6.231, 13.006], [0.127, 3.354, 7.974], [3.684, 5.626, 17.204], [7.943, 5.652, 6.391], [7.91, 9.407, 5.571], [0.505, 9.27, 10.399], [6.96, 10.434, 7.751], [2.453, 7.485, 10.694], [5.672, 6.67, 8.034], [6.789, 10.482, 6.13], [5.194, 10.15, 5.89], [3.08, 9.853, 10.023], [4.053, 8.743, 12.721], [5.534, 3.272, 6.796], [0.155, 9.008, 11.964], [0.074, 8.82, 6.094], [6.182, 8.06, 8.73], [6.534, 6.389, 6.703], [7.602, 4.289, 5.518], [2.514, 9.981, 6.188], [3.943, 3.288, 6.44], [6.734, 10.094, 12.528], [9.007, 8.393, 6.297], [6.972, 0.09, 11.034], [3.984, 0.674, 8.045], [2.973, 6.073, 6.608], [8.116, 2.613, 7.421], [3.692, 1.853, 5.686], [0.047, 2.494, 11.089], [1.671, 4.253, 9.778], [9.042, 3.619, 8.269], [3.614, 4.779, 5.786], [7.008, 1.477, 5.485], [4.921, 6.926, 10.979], [8.846, 6.849, 5.744], [2.325, 3.334, 12.16], [8.731, 5.876, 13.641], [8.65, 8.45, 7.895], [5.913, 5.393, 9.002], [4.074, 0.554, 9.643], [0.164, 1.941, 13.831], [8.894, 2.624, 11.131], [3.89, 2.966, 11.47], [5.587, 5.49, 10.591], [9.898, 7.573, 12.072], [4.489, 4.329, 10.903], [7.038, 2.917, 6.255], [7.78, 9.471, 10.18], [1.665, 5.462, 7.36], [5.559, 0.338, 10.242], [0.437, 6.057, 24.347], [9.024, 7.709, 18.533], [2.423, 4.409, 20.265], [8.077, 7.798, 22.338], [5.357, 0.803, 22.534], [6.797, 3.092, 19.91], [8.122, 2.546, 24.293], [1.323, 0.262, 19.779], [0.432, 2.557, 24.352], [3.133, 0.918, 20.105], [0.22, 6.62, 18.094], [8.124, 7.568, 20.295], [1.916, 2.751, 17.335], [0.43, 9.56, 24.354], [6.829, 4.298, 23.92], [4.701, 8.048, 19.51], [4.089, 8.984, 18.004], [9.545, 2.518, 20.641], [0.996, 8.316, 17.682], [4.047, 5.808, 20.594], [8.077, 4.295, 22.335], [8.121, 9.543, 24.299], [5.356, 4.303, 22.53], [1.579, 7.808, 23.925], [0.107, 0.805, 22.536], [9.848, 0.602, 19.868], [2.827, 7.814, 22.338], [-0.018, 2.788, 16.897], [2.055, 3.681, 15.31], [8.077, 0.794, 22.34], [5.356, 7.806, 22.532], [4.011, 2.844, 20.628], [6.476, 1.81, 18.232], [0.105, 7.807, 22.538], [4.241, 2.553, 22.819], [6.828, 7.798, 23.923], [6.378, 10.475, 17.143], [2.254, 6.199, 16.734], [1.577, 0.808, 23.928], [8.126, 6.042, 24.293], [9.492, 2.552, 22.822], [1.741, 2.738, 19.325], [5.68, 2.551, 24.347], [2.873, 9.559, 24.298], [5.809, 3.792, 17.762], [4.471, 1.2, 18.497], [5.41, 4.57, 19.556], [7.98, 9.32, 17.628], [8.467, 4.215, 20.246], [8.744, 0.627, 14.995], [3.281, 4.29, 18.116], [4.332, 10.437, 16.712], [2.828, 4.306, 22.334], [2.878, 6.058, 24.288], [2.875, 2.561, 24.296], [9.494, 6.052, 22.821], [8.076, 8.222, 16.03], [6.616, 8.514, 19.233], [6.874, 5.807, 20.063], [9.49, 9.554, 22.825], [6.826, 0.798, 23.925], [4.106, 9.651, 20.636], [5.684, 6.051, 24.344], [4.245, 6.054, 22.816], [9.348, 6.048, 20.776], [0.106, 4.302, 22.536], [1.318, 5.788, 19.514], [9.268, 9.394, 20.678], [1.582, 4.305, 23.923], [4.24, 9.555, 22.823], [5.679, 9.551, 24.351], [2.828, 0.812, 22.341], [5.719, 9.005, 13.522], [0.169, 4.997, 11.882], [5.112, 2.263, 15.723], [5.19, 10.262, 14.756], [7.522, 5.131, 16.032], [4.869, 5.932, 14.074], [1.554, 8.912, 12.725], [7.964, 1.345, 10.9], [7.901, 2.608, 16.883], [7.758, 6.727, 15.101], [6.151, 7.303, 14.195], [7.477, 4.607, 12.895], [2.313, 0.872, 17.004], [8.965, 4.24, 16.86], [1.85, 2.477, 13.89], [7.974, 0.706, 18.993], [5.962, 3.957, 15.892], [2.945, 9.235, 15.693], [6.015, 4.468, 13.996], [9.846, 10.486, 17.603], [9.25, 4.794, 18.556], [9.272, 1.421, 16.528], [4.499, 5.302, 15.822], [1.277, 9.725, 16.649], [4.7, 6.364, 18.216], [10.265, 5.547, 16.365], [2.523, 9.697, 13.981], [4.854, 1.46, 14.094], [1.306, 5.412, 15.344], [0.839, 6.395, 13.956]]}, "run_times": ["melt and quench of 2 cells with the learned potential PET-MAD, 64 runs (174 atoms): 2,351 to 6,699 s each on 4 vCPUs (AMD EPYC, Intel Xeon).", "r²SCAN relaxation, 128 runs (174 atoms): 99 to 1,350 s each on 16 vCPUs (AMD EPYC, Intel Xeon).", "HSE06 single point, 4 runs (174 atoms): 418 to 975 s each on 16 vCPUs (AMD EPYC, Intel Xeon)."]}